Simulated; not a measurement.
{"material": "amorphous P₁O₂.₁₄N₀.₂₄ on monolayer WS₂", "family": "amorphous insulators on monolayer channels", "design": {"channel": "WS2", "host": "P", "guest": null, "share": 0.1, "nitrogen": 0.1}, "what": "band alignment of amorphous P₁O₂.₁₄N₀.₂₄ and monolayer WS₂, as the mean of 16 stacks", "method": "A stack is periodic, with one perfect trigonal prismatic sheet of 12 formula units between the two faces of a film of the insulator. The film was melted and quenched alone by the learned potential PET-MAD, with every mass set to 25 u, and four hydrogens on each face, which extra anions balance (two H₂O in an oxide). Restraints kept it within 21 Å, the anions apart, and each hydrogen on an anion near its face. That potential, with D3's dispersion, laid the sheet on the film and set the stack's height. Then r²SCAN+rVV10 relaxed its atoms for up to about eight steps at Γ, and r²SCAN at one other k-point lined up the sheet and the film's middle by the potentials at their atoms. The insulator's edges are medians over 4 cells of the glass alone, which PET-MAD quenched and r²SCAN relaxed. They are from PBE0 with 1/ε∞ of exact exchange, in one snapshot of PET-MAD's zero-point and 300 K vibrations. The sheet is cut from the 2H crystal, as r²SCAN+rVV10 relaxes that. Its edges are the free sheet's in HSE06, each moved as spin–orbit coupling moves r²SCAN's. The code is our DFT code, but for the crystal, the spin–orbit shifts and the glass's ε∞, which are VASP's. The optical permittivity is from r²SCAN in VASP.", "check_against_measurements": {"summary": "This method failed its check, against 20 barriers for holes by photoemission on MoS₂ and WS₂ of one or more layers. A change of insulator was 1.31 eV off (root mean square), where 0.5 was allowed and predicting no change gives 1.28. The values were 1.0 eV off, and the worst, one each of TiO₂ and ZnO, 2.5 eV. Three changes of channel on silica were 0.95 eV off, against 0.57. Six conduction edges by internal photoemission were from 0.4 eV too low to 1.4 eV too high. These figures are from before hydrogen was tethered to the anions in the melt. The channel's gap, which the barrier for electrons subtracts, is unchecked, as are the density, the permittivity and the bonds.", "properties": {}}, "caveats": ["The barriers rest on the dipoles of the film's faces, which the potential and the assumed amount of hydrogen set, and the standard errors leave that out. The potential feels no long-range field, and nothing keeps a film unpolarised. So a stack's barriers are for the film's middle, between faces whose own can differ by 2 eV. An insulator that is grown on a sheet may meet it quite differently, and its screening of the sheet's gap isn't included.", "A stack has a gap if r²SCAN gives it over 0.3 eV at its one k-point. The others are averaged in, and the mean is unsound if they are the majority.", "By our own rule, a cell is partly crystallised if its cations' strongest Bragg peak is over half a perfect crystal's. Glassy ones have 0.15 to 0.4 of it, and some lie between.", "The hybrid's gaps of these glasses can miss those of real films by about 2 eV either way. Silica's is 9.9 eV against a measured 8.9 (Afanas'ev and Stesmans, 2000).", "The quick quench leaves defects in some films, such as molecules of water, or silicon with under four anions."], "percent_of_stacks_with_a_gap": 43.75, "channel_gap_ev": 2.09, "values": {"electron_barrier_ev": null, "hole_barrier_ev": null, "insulator_gap_ev": 8.677, "density_g_cm3": 1.888, "optical_permittivity": 2.033}, "standard_errors_of_sampling": {"electron_barrier_ev": 0.428, "hole_barrier_ev": 0.349, "insulator_gap_ev": 0.335, "density_g_cm3": 0.047, "optical_permittivity": 0.037}, "standard_deviation_between_stacks_ev": 1.339, "with_the_glass_edges_from": {"r2scan": {"electron_barrier_ev": null, "hole_barrier_ev": null}, "hse06": {"electron_barrier_ev": null, "hole_barrier_ev": null}, "dielectric_dependent_pbe0_at_rest": {"electron_barrier_ev": null, "hole_barrier_ev": null}}, "partly_crystallised_but_counted_with_the_rest": {"stacks": "0 of 16", "cells_of_the_glass": "0 of 4"}, "estimate_for_four_sheets": {"how": "No such stack was calculated. Four free sheets' edges are placed by the potentials at their outermost sheet's atoms, in the monolayer's line-up. They are from a 6×6 k-mesh, which can widen the gap by about 0.1 eV.", "electron_barrier_ev": null, "hole_barrier_ev": null, "channel_gap_ev": 1.674}, "definitions": "The barrier for holes is the channel's valence edge less the insulator's, and that for electrons is the insulator's conduction edge less the channel's. By our own rule, the glass's valence edge passes over one filled level for every 20 anions, which in oxides usually puts it 0.2 to 0.7 eV under the highest, and with nitrogen can put it further. Its conduction edge passes over up to as many empty levels that are spread over fewer than ten atoms.", "notes_on_the_results": {"why_null": "Most of this design's stacks have no gap, so charge can cross their interfaces and pin the line-up. The mean barriers are left null, as are those of each stack with no gap."}, "run_times": ["r²SCAN and HSE06 on the channel in our DFT code, 2 runs (3 to 12 atoms): 22 to 28 s each on 16 vCPUs (AMD EPYC, Intel Xeon).", "melt, quench and vibrations of the glass with PET-MAD, 6 runs (115 atoms): 1,892 to 2,780 s each on 4 vCPUs (AMD EPYC).", "r²SCAN relaxation of the glass in our DFT code, 4 runs (115 atoms): 360 to 850 s each on 16 vCPUs (AMD EPYC, Intel Xeon).", "levels of the glass in our DFT code, once with HSE06 and twice with dielectric-dependent PBE0, 4 runs (115 atoms): 270 to 405 s each on 16 vCPUs (AMD EPYC).", "r²SCAN relaxation of the glass in our DFT code, with no result, 2 runs: 661 to 1,967 s each on 16 vCPUs (AMD EPYC).", "melt and quench of the film with PET-MAD, 16 runs (137 atoms): 954 to 2,561 s each on 4 vCPUs (AMD EPYC, Intel Xeon).", "relaxation of the sheet on the film with PET-MAD and D3, 16 runs (173 atoms): 258 to 877 s each on 4 vCPUs (AMD EPYC, Intel Xeon).", "r²SCAN+rVV10 relaxation of the stack in our DFT code, 16 runs (173 atoms): 67 to 237 s each on 16 vCPUs (AMD EPYC, Intel Xeon)."]}